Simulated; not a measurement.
{"formula": "In8SbAs7", "space_group": "F-43m", "property": "surface energy and work function", "of": {"face": "(1 1 0)", "terminations": ["In4SbAs3, with In4As4 at 2.17 Å beneath it as cut", "In4As4, with In4SbAs3 at 2.17 Å beneath it as cut"]}, "method": {"name": "r²SCAN+rVV10 on a slab", "program": "dft", "known_error": "In our r²SCAN tests, work functions were 0.2 eV too low on average and up to 0.7 (37 faces of 16 crystals), and five elements' mean surface energies within 21% of measurement; compounds' are untested."}, "notes": ["The surface stress is rough: in our test on one face of a metal, it went from 0.8 to 1.9 N/m with the mesh and the thickness.", "The cut breaks 6.6 In–As (2.63 to 2.66 Å) and 0.9 In–Sb (2.75 Å) bonds per nm², for the two new faces together.", "The slab's two sides differ, so its energy and stress are their means, and any pair of numbers is in the order of the terminations.", "The slab is bare and stoichiometric. A learned potential (PET-OMat) chose its cut and starting positions, from which r²SCAN+rVV10 relaxed it, with its middle held. A reconstruction may have been missed, and no other thickness was tried.", "The values leave out spin–orbit coupling."], "caution": "Some of these results are doubtful; see the notes after them.", "values": {"mean_surface_energy_J_per_m2": 0.66, "work_function_eV": null, "mean_tensile_surface_stress_averaged_over_directions_N_per_m": 0.5, "outer_atoms_move_out_from_slab_middle_A": [{"In": -0.51, "As": 0.2, "Sb": 0.5}, {"In": {"least": -0.51, "greatest": -0.37}, "As": 0.23}]}, "structure": {"cell": {"a": 12.278}, "sites": [["In", "16e", 0.1295, 0.1295, 0.1295], ["In", "16e", 0.6247, 0.6247, 0.6247], ["Sb", "4a", 0, 0, 0], ["As", "4b", 0.5, 0.5, 0.5], ["As", "24g", 0.5005, 0.25, 0.25]], "relaxed_in": "r²SCAN+rVV10", "starting_structure": "an ordered model of a disordered alloy, made by putting other elements into a structure from the Materials Project or the Crystallography Open Database and relaxing it with the learned potential PET-OMat", "slab": {"atoms": 48, "thickness_A": 13.0, "surface_cell": {"a": 8.68, "b": 12.28, "gamma": 90.0}}}, "ground_state": {"method": "r²SCAN+rVV10", "program": "dft", "energy_above_hull_meV_per_atom": 12, "magnetic_order": "none"}, "notes_on_the_results": {"notes": ["The crystal has next to no gap, but the slab has one of 0.77 eV, and its Fermi level is taken at the middle of that. So its levels are unreliable, and aren't given as values.", "The remaining notes are on the crystal's structure and ground state.", "The ground state's bands, in r²SCAN+rVV10, touch or overlap only slightly, and that functional can close a real gap."]}, "run_times": {"this_property": ["The learned potential PET-OMat, first guess at the structure, which DFT may not use (16 atoms): 13 s on 4 vCPUs (AMD EPYC).", "The learned potential PET-OMat, screening and relaxations of candidate slabs, 3 runs (at most 112 atoms): from 67 s (1 face) to 2.3 min (7 faces) on 16 vCPUs, summing to 4.8 min.", "r²SCAN+rVV10 relaxation in a fixed cell, 4 runs (cell with vacuum): from 37 s (32 atoms, 25 k-points, 7 steps) to 15 min (64 atoms, 15 k-points, 20 steps) on 16 vCPUs (AMD EPYC), summing to 17 min.", "r²SCAN+rVV10 single point, 8 runs: from 32 s (32 atoms, 49 k-points, cell with vacuum) to 4.2 min (64 atoms, 28 k-points, cell with vacuum) on 16 vCPUs (AMD EPYC), summing to 15 min.", "r²SCAN+rVV10 single point with band energies, 2 runs (cell with vacuum): 86 s (32 atoms, 49 k-points, bands at 16 k-points) and 2.4 min (48 atoms, 35 k-points, bands at 14 k-points) on 16 vCPUs (AMD EPYC).", "Together these used 11 vCPU-hours.", "These runs were for 4 cuts of its faces together."]}}